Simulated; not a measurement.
{"formula": "Mg2Al", "space_group": "Cmcm", "property": "Bader charges", "method": {"name": "r²SCAN, with Bader's analysis of the density", "program": "our DFT code", "known_error": "In our tests on over 100 crystals, our DFT code's and VASP's mean charges of an element differed by 0.01 e in the median, and by about 0.3 e at most, in perchlorates, where our DFT code's match a calculation with all the electrons."}, "notes": ["A Bader charge is not an oxidation state: in a salt it's usually smaller, and in an alloy it also counts how the atoms share the space.", "Our own script averages the atoms' charges, and gives any maximum of the density on a bond between two like atoms of a non-metal or metalloid to those atoms.", "Electrons between the atoms, as in an electride, count as an atom's unless the density has a maximum there."], "caution": "Some of these results are doubtful; see the notes after them.", "structure": {"cell": {"a": 3.039, "b": 16.018, "c": 4.947}, "sites": [["Mg", "4c", 0, 0.1046, 0.25], ["Mg", "4c", 0, 0.7844, 0.25], ["Al", "4c", 0, 0.4486, 0.25]], "relaxed_in": "r²SCAN", "starting_structure": "a calculated one from the Open Quantum Materials Database"}, "values": {"mean_charges_e": {"Mg": null, "Al": -1.57}, "mean_basin_volumes_Å3": {"Mg": 10.7, "Al": 32.7}, "electrons_outside_the_atoms_per_formula_unit": null}, "ground_state": {"method": "r²SCAN", "program": "our DFT code", "energy_above_hull_meV_per_atom": 41, "magnetic_order": "none"}, "notes_on_the_results": {"notes": ["The density has maxima away from the nuclei, whose 0.63 electrons per formula unit belong to no atom.", "Some are so faint that a small change of the density could remove them. Mg has +1.10 e with them and about +0.79 without, so its charge is not settled.", "The basins leave out 10% of the cell, where the density is under 0.001 electrons per bohr³ or belongs to no atom.", "The remaining notes are on the crystal's structure and ground state.", "Another structure of this formula, one built by analogy with a form of Mg₂In, in space group P-62m, lies 13 meV per atom below the crystal."]}, "run_times": {"this_property": ["Our DFT code, r²SCAN single point with Bader charges (6 atoms, 864 k-points): 20 s on 4 vCPUs (Intel Xeon)."]}}